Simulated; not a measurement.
{"formula": "Cs3Ag2Br7", "space_group": "I4/mmm", "property": "band gap", "method": {"name": "HSE06, without phonons or spin–orbit coupling", "program": "dft", "known_error": "In our tests HSE06 closed several narrow gaps, of up to 0.3 eV, and an optical one of 0.75 eV. A zero can also be false where the real crystal has a lower symmetry."}, "notes": ["The calculation keeps the crystal's symmetry, so it could miss a gap that needs orbitals or charges to order, or atoms to pair."], "caution": "The crystal's structure or ground state is in some doubt; see the notes after the results.", "values": {"band_gap_eV": 0.0}, "structure": {"cell": {"a": 5.393, "c": 27.989}, "sites": [["Cs", "2a", 0, 0, 0], ["Cs", "4e", 0, 0, 0.1803], ["Ag", "4e", 0, 0, 0.4045], ["Br", "2b", 0, 0, 0.5], ["Br", "4e", 0, 0, 0.3082], ["Br", "8g", 0, 0.5, 0.0918]], "relaxed_in": "r²SCAN+rVV10", "starting_structure": "a calculated one from the Alexandria database"}, "ground_state": {"method": "r²SCAN+rVV10", "program": "dft", "energy_above_hull_meV_per_atom": 6, "band_gap_eV": 0.0, "magnetic_order": "none"}, "notes_on_the_results": {"notes": ["The remaining notes are on the crystal's structure and ground state.", "By the formula's charges, there are holes on its Ag or its anions, which r²SCAN+rVV10 may spread too far. So the real crystal may have moments or a gap, as most other salts with such holes do in our calculations."]}, "run_times": {"this_property": ["HSE06 single point with band energies (12 atoms, 49 k-points, bands at 4 k-points): 25 s on 16 vCPUs (AMD EPYC).", "HSE06 single point (12 atoms, 49 k-points): 12 s on 16 vCPUs (AMD EPYC).", "Together these used 9.9 vCPU-minutes."]}}